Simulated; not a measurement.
{"formula": "BaCuAl6", "space_group": "P4/mmm", "property": "Bader charges", "method": {"name": "r²SCAN, with Bader's analysis of the density", "program": "our DFT code", "known_error": "In our tests on over 100 crystals, our DFT code's and VASP's mean charges of an element differed by 0.01 e in the median, and by about 0.3 e at most, in perchlorates, where our DFT code's match a calculation with all the electrons."}, "notes": ["Sites are numbered by element in the order of the structure's list, and are given only where an element's atoms differ by 0.05 e or more.", "A Bader charge is not an oxidation state: in a salt it's usually smaller, and in an alloy it also counts how the atoms share the space.", "Our own script averages the atoms' charges, and gives any maximum of the density on a bond between two like atoms of a non-metal or metalloid to those atoms.", "Electrons between the atoms, as in an electride, count as an atom's unless the density has a maximum there."], "values": {"mean_charges_e": {"Ba": 1.07, "Cu": -1.98, "Al": 0.15}, "charges_of_unlike_sites_e": {"Al1": -0.57, "Al2": 0.51}, "mean_basin_volumes_Å3": {"Ba": 25.7, "Cu": 24.5, "Al": 18.8}}, "structure": {"cell": {"a": 4.412, "c": 8.372}, "sites": [["Ba", "1a", 0, 0, 0], ["Cu", "1b", 0, 0, 0.5], ["Al", "2h", 0.5, 0.5, 0.1587], ["Al", "4i", 0, 0.5, 0.3399]], "relaxed_in": "r²SCAN", "starting_structure": "a calculated one from the Alexandria database"}, "ground_state": {"method": "r²SCAN", "program": "our DFT code", "energy_above_hull_meV_per_atom": 32, "magnetic_order": "none"}, "run_times": {"this_property": ["Our DFT code, r²SCAN single point with Bader charges (8 atoms, 512 k-points): 17 s on 4 vCPUs (AMD EPYC)."]}}